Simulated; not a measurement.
{"formula": "Ba2NiOsO6", "space_group": "Fm-3m", "property": "electric field gradients and quadrupole couplings", "method": {"name": "r²SCAN+U (U = 2.4 eV on Ni)", "program": "dft", "known_error": "In our tests on 74 crystals, none a known magnet or with a U, 83 quadrupole couplings lay typically 10% from the measured ones, but small ones can be far off, and in four salts with nearly degenerate d orbitals Fe's Mössbauer splittings were mostly 1.6 to 3 times too large."}, "notes": ["The gradients are for atoms at rest. Vzz is the tensor's principal value of largest size. A coupling is the size of eQVzz/h, for the isotope's tabulated quadrupole moment Q (Stone, IAEA, INDC(NDS)-0833, 2021).", "Spin–orbit coupling is left out, which can move the gradients at and beside Os. In our tests it moved some heavy elements' by next to nothing, and Bi's in Bi₂Se₃ by over half.", "The gradients are those of the magnetic state, whose order, uneven filling of the orbitals or slight distortion can give a site a gradient or an asymmetry that the structure's symmetry forbids. Where it makes a site's atoms differ, the largest is given. An NQR line leaves out the hyperfine field of that order, which would split it.", "The remaining notes are on the crystal's structure and ground state.", "The magnetic orders were compared without spin–orbit coupling, which is strong on Os, and can change which is lowest.", "r²SCAN+U can choose the wrong magnetic order, or give one to a crystal that really has none."], "caution": "The crystal's structure or ground state is in some doubt; see the notes after the results.", "values": {"sites": {"Ba": {"Vzz_1e21_V_per_m2": 0.0}, "Ni": {"Vzz_1e21_V_per_m2": 0.0}, "Os": {"Vzz_1e21_V_per_m2": 0.0}, "O": {"Vzz_1e21_V_per_m2": 7.49, "asymmetry": 0.0, "Vzz_axis": "along ⟨100⟩ (along its bonds to Ni and Os)", "isotope": "17O", "quadrupole_coupling_size_MHz": 4.64, "highest_NQR_line_MHz": 1.39}}}, "structure": {"cell": {"a": 8.053}, "sites": [["Ba", "8c", 0.25, 0.25, 0.25], ["Ni", "4a", 0, 0, 0], ["Os", "4b", 0.5, 0.5, 0.5], ["O", "24e", 0.2601, 0, 0]], "relaxed_in": "r²SCAN+U (U = 2.4 eV on Ni)", "starting_structure": "a calculated one from the Open Quantum Materials Database"}, "ground_state": {"method": "r²SCAN+U", "program": "dft", "energy_above_hull_meV_per_atom": 0, "magnetic_order": "ferromagnetic"}, "notes_on_the_results": {"notes": ["Among the atoms of O, Vzz lies along 3 different directions.", "By Löwdin's projections, O's p orbital along the axis of Vzz holds 1.57 electrons, and the two across it 1.70 each on average. These counts move charge from anions to cations, so they compare only between sites with like neighbours, and to about 0.03 electron. In our tests an imbalance of under 0.2 electron followed the gradient poorly.", "The remaining notes are on the crystal's structure and ground state.", "The Os ions lie on a symmetry axis and, by a rough count from the net moment, may have their d level partly filled. Uniform strains that split it led to no clearly lower state, but no run started from a Jahn–Teller distortion that alternates from ion to ion. So r²SCAN+U could have missed a gap that needs such a distortion, or an order of the orbitals or charges.", "The electrons with a U may settle in several states, and this is the lowest that a search found in this cell.", "The crystal comes out as a metal with its U, which suits insulators: a U favours moments, and an order of charges or orbitals that would open a gap can be missed."]}, "run_times": {"this_property": ["r²SCAN+U single point with electric field gradients (10 atoms, 15×15×15 k-mesh, spin-polarised): 21 s on 16 vCPUs (AMD EPYC).", "r²SCAN+U single point with electric field gradients (10 atoms, 11×11×11 k-mesh, spin-polarised): 40 s on 4 vCPUs (AMD EPYC).", "r²SCAN+U single point (10 atoms, 864 k-points, spin-polarised): 42 s on 4 vCPUs (AMD EPYC).", "Together these used 11 vCPU-minutes."]}}